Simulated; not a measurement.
{"material": "amorphous SiO₂/largely crystalline HfO₂ with an oxide layer of 75% Pa and 25% B", "family": "dipole layers between amorphous silica and largely crystalline hafnia", "design": {"dopant": "B", "codopant": "Pa", "share": 75}, "added_cations_1e14_per_cm2": {"B": 1.81, "Pa": 5.44}, "method": "Learned potentials made this structure. NEP89 quenched the two films, and PET-MAD relaxed them, and then, with every mass set to 25 u, melted the middle of the stack at 5000 K, held it at 3200 K for 4.5 ps, cooled it to 1400 K in 9 ps and then to 100 K, and relaxed it. r²SCAN at 500 eV (PAW, Γ point, dipole correction) then relaxed it for up to 12 steps, towards 0.12 eV/Å. Atoms tagged 0 stayed where the potentials put them, and those tagged 2 moved as one body. The undoped stacks' and crystalline oxides' values were calculated beforehand in the DFT code, with the same PAW files. A threshold shift is the vacuum step of a blank, which is the same stack with a layer of HfO₂, less this stack's.", "check_against_measurements": "This method missed its check: for six elements, differences between mean shifts were 0.32 V off, where 0.25 was allowed and predicting no change gives 0.44. That supports a large change's direction, and not its size. The other quantities are unchecked. No measured shift was compared for B. No measured shift was compared for Pa.", "limits": "There is no silicon channel, gate metal or fixed charge, and the layer was put at the interface by hand. The potentials have no explicit long-range electrostatics. PET-MAD's energies favour large dipoles more than r²SCAN's do, so it probably exaggerates differences between layers. The slab's free faces can set its gap. The melt's height is fixed by an assumed volume for each oxide, which the added thickness mostly repeats.", "note": "This is one small glass. Its step scatters from glass to glass by 0.6 to 1.2 V, depending on the layer, so only the mean of many is a prediction. A state's shares are as the DFT code divides it among the atoms, and another division would give other shares.", "zero_of_the_shifts": "The blank only adds HfO₂ to HfO₂, which should shift nothing, yet its vacuum step lies 0.26 ± 0.05 V from that of the stack with no layer, for an unknown cause. So the zero of these shifts is unsure by about that much, and those from the blank were mostly more negative than the measured ones. This layer's mean shift is negative from the blank and positive from the stack with no layer, so the calculation doesn't show which way it moves a threshold.", "threshold_shift_of_all_cells_V": {"mean": -0.244, "standard_error": 0.064, "cells": 126, "mean_from_the_stack_with_no_layer": 0.022}, "r2SCAN": {"vacuum_step_hafnia_less_silica_eV": -0.982, "slab_gap_eV": 2.652, "highest_filled_state_shares": {"O": 0.94, "Si": 0.0, "Hf": 0.06, "Pa": 0.0, "B": 0.0}, "lowest_empty_state_shares": {"O": 0.1, "Si": 0.0, "Hf": 0.0, "Pa": 0.9, "B": 0.0}, "threshold_shift_V": -0.108, "largest_force_left_eV_per_angstrom": 0.11, "dopants": {"B": {"effective_coordination_number": 3.49, "oxygen_bond_angstrom": 1.427, "share_of_its_oxygens_on_Si": 0.0, "share_of_its_oxygens_on_Hf": 0.71}, "Pa": {"effective_coordination_number": 5.53, "oxygen_bond_angstrom": 2.19, "share_of_its_oxygens_on_Si": 0.19, "share_of_its_oxygens_on_Hf": 0.58}}, "Si_O_Si_bridges": 45, "oxygens_on_one_Si": 6, "O_O_bonds": 0}, "structure_from_the_learned_potentials": {"cell_angstrom": [10.5, 10.5, 30.0], "elements": "O O O Si O O Si Si O O O O O O Si O O Si Si O O O Si O O Si Si Si Si O O O Si Si O O O O O O O O O Si O Si O O O O O O Si Si Si O Si O Si O Si O O Si O Si Si O O O O O O O Hf Hf O O O Hf O O O Hf O Hf Hf O O O O Hf O Hf O O Hf O Hf O Hf O O Hf O Hf O O O O O O Hf O O O O Hf Hf Hf O O O O O Hf O Hf O O O Hf Hf Hf O O Hf O Hf O O O O O Pa O O O Pa O B O B Pa Pa O O O O O Pa O O O O O O Pa O O", "tags": "01010100010011000111100111110000001010000111001100110011100000001111001121211112211112222111111121111222212212222111221122211112121121122122112111111111111111111111111111", "positions_angstrom": [[1.491, 1.993, 9.021], [2.212, 4.283, 10.344], [9.067, 2.102, 5.515], [6.624, 9.129, 10.862], [9.126, 8.83, 7.673], [2.311, 6.129, 12.257], [10.117, 4.784, 8.397], [3.852, 3.66, 6.684], [1.049, 8.034, 7.74], [5.366, 8.548, 10.092], [8.272, 7.332, 5.672], [5.706, 0.946, 8.242], [9.821, 1.835, 10.492], [0.284, 10.18, 9.096], [5.2, 6.271, 7.299], [8.322, 10.027, 5.478], [3.523, 3.583, 8.244], [0.596, 0.963, 10.009], [2.018, 4.61, 11.906], [0.491, 4.294, 12.355], [7.647, 7.966, 11.336], [2.605, 4.09, 5.772], [10.39, 8.672, 8.675], [3.608, 2.17, 10.613], [9.407, 6.33, 12.138], [0.762, 9.832, 12.66], [8.444, 2.191, 11.294], [9.689, 4.815, 11.551], [1.323, 4.971, 6.146], [8.034, 4.657, 5.869], [4.728, 7.453, 6.293], [4.507, 6.543, 8.746], [7.152, 0.854, 8.993], [3.943, 8.838, 6.589], [2.896, 7.876, 10.49], [4.949, 4.838, 6.594], [10.024, 4.885, 9.976], [9.481, 3.463, 7.693], [6.614, 1.457, 5.796], [8.233, 0.871, 7.774], [0.058, 4.29, 5.407], [7.448, 9.978, 9.767], [3.039, 5.081, 17.235], [4.061, 7.962, 9.394], [1.112, 4.947, 7.774], [1.286, 8.006, 6.127], [1.174, 0.329, 11.411], [5.557, 2.692, 12.371], [4.82, 10.1, 6.162], [6.773, 6.34, 7.56], [0.499, 0.107, 14.04], [10.017, 7.801, 9.984], [9.26, 3.594, 6.076], [5.319, 1.043, 6.652], [2.722, 2.985, 9.506], [1.419, 8.84, 18.075], [3.975, 2.37, 12.193], [9.29, 6.03, 7.757], [9.034, 8.709, 6.048], [0.013, 8.662, 5.399], [8.076, 6.075, 6.676], [2.578, 8.879, 5.738], [1.52, 6.485, 5.649], [8.101, 0.973, 6.151], [3.872, 1.096, 13.191], [2.906, 7.636, 12.106], [9.248, 7.808, 11.405], [1.892, 8.679, 12.806], [3.565, 8.89, 8.168], [4.25, 2.17, 6.256], [7.306, 2.006, 10.129], [8.267, 1.349, 12.669], [6.878, 5.442, 23.895], [1.866, 3.794, 20.41], [4.166, 5.679, 23.995], [2.575, 8.969, 19.839], [2.216, 0.803, 18.584], [8.962, 6.499, 17.245], [9.652, 7.582, 19.933], [4.283, 1.776, 24.034], [8.19, 0.327, 24.037], [10.361, 0.412, 16.621], [4.356, 4.873, 19.524], [9.137, 10.176, 20.371], [7.32, 1.997, 18.502], [6.948, 7.369, 23.208], [1.384, 3.635, 22.425], [5.244, 7.392, 24.428], [10.464, 3.559, 24.014], [9.323, 4.584, 19.111], [2.068, 7.084, 20.755], [6.535, 4.368, 15.38], [9.028, 2.72, 17.077], [5.949, 0.471, 18.832], [8.471, 1.244, 21.695], [7.722, 0.166, 15.465], [9.54, 9.149, 23.83], [0.92, 6.209, 18.135], [2.53, 5.491, 19.344], [6.934, 10.379, 20.387], [5.836, 3.75, 18.996], [8.007, 8.127, 24.601], [8.293, 6.252, 22.064], [9.156, 5.178, 23.588], [5.673, 2.025, 22.601], [5.127, 7.506, 14.554], [2.697, 2.185, 22.952], [4.876, 5.466, 22.18], [4.466, 9.535, 19.187], [2.312, 5.091, 23.432], [2.961, 0.068, 24.194], [8.465, 9.082, 22.119], [6.368, 3.947, 22.446], [4.611, 3.936, 15.033], [3.195, 9.618, 21.748], [7.009, 4.193, 20.606], [10.239, 6.838, 24.074], [4.156, 9.006, 23.664], [5.418, 7.886, 18.296], [10.047, 4.591, 17.266], [4.613, 3.726, 24.509], [5.474, 0.086, 24.154], [8.001, 3.366, 23.493], [3.088, 1.88, 15.965], [0.068, 5.224, 22.036], [8.402, 6.039, 20.059], [5.756, 9.479, 14.89], [9.368, 1.871, 23.371], [3.323, 6.41, 14.782], [0.188, 0.421, 23.982], [3.46, 7.338, 18.713], [1.039, 2.134, 19.403], [6.81, 0.186, 22.528], [10.023, 8.082, 18.027], [6.78, 6.862, 19.265], [2.859, 7.419, 23.89], [1.67, 0.289, 22.461], [1.056, 3.301, 17.818], [1.276, 6.896, 22.683], [5.781, 8.84, 22.261], [0.449, 1.93, 21.749], [7.674, 8.322, 15.689], [0.818, 8.865, 22.797], [9.583, 1.591, 19.158], [6.064, 0.976, 13.637], [7.088, 2.555, 14.787], [0.472, 2.666, 15.013], [4.839, 2.049, 19.105], [9.349, 1.515, 15.041], [9.868, 8.96, 12.351], [8.653, 2.103, 18.255], [8.894, 9.609, 18.525], [6.873, 9.531, 15.885], [8.96, 6.845, 15.092], [2.59, 3.891, 15.445], [0.789, 10.202, 20.533], [0.11, 7.953, 15.863], [4.955, 7.229, 16.544], [8.732, 4.798, 15.363], [6.646, 6.19, 14.407], [2.353, 7.109, 16.484], [6.184, 10.051, 12.095], [6.318, 9.609, 17.274], [2.95, 9.066, 15.799], [0.89, 5.28, 15.651], [6.422, 4.483, 17.281], [8.49, 3.771, 11.752], [1.862, 0.261, 16.423], [2.959, 3.575, 12.77], [4.371, 7.776, 12.728]]}, "structure_after_r2SCAN": {"cell_angstrom": [10.5, 10.5, 30.0], "elements": "O O O Si O O Si Si O O O O O O Si O O Si Si O O O Si O O Si Si Si Si O O O Si Si O O O O O O O O O Si O Si O O O O O O Si Si Si O Si O Si O Si O O Si O Si Si O O O O O O O Hf Hf O O O Hf O O O Hf O Hf Hf O O O O Hf O Hf O O Hf O Hf O Hf O O Hf O Hf O O O O O O Hf O O O O Hf Hf Hf O O O O O Hf O Hf O O O Hf Hf Hf O O Hf O Hf O O O O O Pa O O O Pa O B O B Pa Pa O O O O O Pa O O O O O O Pa O O", "tags": "01010100010011000111100111110000001010000111001100110011100000001111001121211112211112222111111121111222212212222111221122211112121121122122112111111111111111111111111111", "positions_angstrom": [[1.491, 1.993, 9.021], [2.211, 4.281, 10.327], [9.067, 2.102, 5.515], [6.635, 9.14, 10.849], [9.126, 8.83, 7.673], [2.28, 6.138, 12.219], [10.117, 4.784, 8.397], [3.852, 3.66, 6.684], [1.049, 8.034, 7.74], [5.405, 8.539, 10.052], [8.272, 7.332, 5.672], [5.706, 0.946, 8.242], [9.841, 1.842, 10.487], [0.273, 10.181, 9.088], [5.2, 6.271, 7.299], [8.322, 10.027, 5.478], [3.523, 3.583, 8.244], [0.602, 0.961, 9.992], [2.039, 4.604, 11.89], [0.514, 4.257, 12.331], [7.676, 8.004, 11.374], [2.605, 4.09, 5.772], [10.39, 8.672, 8.675], [3.636, 2.177, 10.584], [9.421, 6.312, 12.121], [0.844, 9.806, 12.615], [8.45, 2.18, 11.261], [9.708, 4.788, 11.542], [1.323, 4.971, 6.146], [8.034, 4.657, 5.869], [4.728, 7.453, 6.293], [4.507, 6.543, 8.746], [7.152, 0.854, 8.993], [3.943, 8.838, 6.589], [2.898, 7.88, 10.454], [4.949, 4.838, 6.594], [10.024, 4.877, 9.974], [9.481, 3.463, 7.693], [6.614, 1.457, 5.796], [8.233, 0.871, 7.774], [0.058, 4.29, 5.407], [7.478, 9.985, 9.764], [3.19, 5.034, 17.077], [4.079, 7.966, 9.38], [1.112, 4.947, 7.774], [1.286, 8.006, 6.127], [1.207, 0.318, 11.375], [5.626, 2.686, 12.318], [4.82, 10.1, 6.162], [6.773, 6.34, 7.56], [0.603, 0.104, 13.983], [10.02, 7.787, 9.974], [9.26, 3.594, 6.076], [5.319, 1.043, 6.652], [2.723, 2.983, 9.496], [1.496, 8.891, 17.857], [4.036, 2.395, 12.149], [9.29, 6.03, 7.757], [9.034, 8.709, 6.048], [0.013, 8.662, 5.399], [8.076, 6.075, 6.676], [2.578, 8.879, 5.738], [1.52, 6.485, 5.649], [8.101, 0.973, 6.151], [3.949, 1.123, 13.146], [2.957, 7.607, 12.056], [9.273, 7.799, 11.396], [2.002, 8.693, 12.776], [3.565, 8.89, 8.168], [4.25, 2.17, 6.256], [7.318, 2.032, 10.094], [8.281, 1.282, 12.599], [6.987, 5.461, 23.696], [2.014, 3.808, 20.222], [4.275, 5.698, 23.796], [2.678, 8.971, 19.647], [2.274, 0.812, 18.372], [9.09, 6.504, 17.018], [9.775, 7.564, 19.716], [4.392, 1.795, 23.836], [8.299, 0.346, 23.838], [10.368, 0.373, 16.444], [4.526, 4.922, 19.304], [9.234, 10.194, 20.198], [7.442, 1.953, 18.272], [7.057, 7.388, 23.01], [1.493, 3.654, 22.227], [5.354, 7.411, 24.229], [10.573, 3.578, 23.815], [9.471, 4.582, 18.92], [2.204, 7.091, 20.558], [6.654, 4.352, 15.206], [9.173, 2.729, 16.907], [6.049, 0.456, 18.642], [8.594, 1.259, 21.499], [7.74, 0.243, 15.319], [9.65, 9.168, 23.631], [1.045, 6.218, 17.955], [2.674, 5.49, 19.17], [7.034, 10.41, 20.2], [5.972, 3.739, 18.81], [8.116, 8.146, 24.403], [8.402, 6.271, 21.865], [9.265, 5.198, 23.39], [5.782, 2.045, 22.403], [5.241, 7.478, 14.431], [2.806, 2.204, 22.754], [4.986, 5.485, 21.981], [4.572, 9.529, 19.0], [2.421, 5.11, 23.233], [3.07, 0.087, 23.995], [8.574, 9.102, 21.921], [6.477, 3.966, 22.248], [4.771, 3.824, 14.93], [3.292, 9.631, 21.53], [7.136, 4.197, 20.403], [10.348, 6.858, 23.876], [4.265, 9.025, 23.465], [5.517, 7.853, 18.133], [10.198, 4.602, 17.093], [4.722, 3.745, 24.31], [5.583, 0.106, 23.956], [8.11, 3.385, 23.294], [3.239, 1.753, 15.942], [0.173, 5.241, 21.826], [8.528, 6.021, 19.88], [5.909, 9.426, 14.728], [9.477, 1.89, 23.172], [3.456, 6.389, 14.66], [0.298, 0.44, 23.783], [3.521, 7.352, 18.458], [1.147, 2.148, 19.251], [6.919, 0.205, 22.33], [10.102, 8.112, 17.838], [6.925, 6.882, 19.084], [2.968, 7.438, 23.691], [1.779, 0.308, 22.262], [1.23, 3.319, 17.64], [1.385, 6.916, 22.484], [5.89, 8.859, 22.062], [0.567, 1.954, 21.528], [7.921, 8.396, 15.517], [0.927, 8.884, 22.599], [9.697, 1.616, 18.986], [6.117, 0.989, 13.602], [7.309, 2.581, 14.621], [0.708, 2.572, 14.985], [4.966, 2.049, 18.939], [9.457, 1.54, 14.94], [9.958, 8.904, 12.356], [8.774, 2.102, 18.08], [8.965, 9.615, 18.357], [7.015, 9.527, 15.736], [9.077, 6.838, 14.901], [2.722, 3.725, 15.471], [0.889, 10.222, 20.334], [0.293, 7.905, 15.679], [5.159, 7.146, 16.388], [8.907, 4.801, 15.18], [6.809, 6.212, 14.28], [2.416, 7.041, 16.296], [6.165, 10.101, 12.039], [6.435, 9.564, 17.101], [3.104, 9.052, 15.679], [1.098, 5.256, 15.51], [6.626, 4.451, 17.106], [8.505, 3.752, 11.757], [1.916, 0.142, 16.29], [3.021, 3.598, 12.738], [4.455, 7.7, 12.6]]}, "run_times": ["melt and quench of 2 cells with the learned potential PET-MAD, 64 runs (170 atoms): 2,174 to 5,826 s each on 4 vCPUs (AMD EPYC, Intel Xeon).", "r²SCAN relaxation, 128 runs (170 atoms): 224 to 2,794 s each on 16 vCPUs (AMD EPYC, Intel Xeon).", "HSE06 single point, 4 runs (170 atoms): 547 to 1,471 s each on 16 vCPUs (AMD EPYC, Intel Xeon)."]}